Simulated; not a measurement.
{"formula": "Pd9Ga2Bi", "space_group": "P4/mmm", "property": "plasma frequency and Fermi velocity", "method": {"name": "r²SCAN", "program": "The DFT code and BoltzTraP2 26.3.1", "known_error": "In our tests on 28 metals, its plasma frequencies missed the measured ones by 13% in the median and were mostly too high, most of all in the magnets Fe and FeSn, at 1.7 and 2.6 times the measured."}, "notes": ["BoltzTraP2 interpolated the bands from 702 irreducible k-points. The sums over the Fermi surface are at 300 K, without spin–orbit coupling. The plasma frequency is Drude's, unscreened. All electrons are taken to have one mean free path λ, which isn't calculated. Correlations that make electrons heavier are left out."], "values": {"plasma_frequency_eV": 3.05, "rms_fermi_velocity_1e5_m_per_s": 2.76, "resistivity_times_mean_free_path_1e-16_ohm_m2": 17.1, "lowest_plasma_frequency_eV": 2.97, "highest_plasma_frequency_eV": 3.09, "resistivity_times_mean_free_path_along_best_axis_1e-16_ohm_m2": 16.3, "resistivity_times_mean_free_path_along_worst_axis_1e-16_ohm_m2": 17.5}, "structure": {"cell": {"a": 3.981, "c": 11.731}, "sites": [["Pd", "1a", 0, 0, 0], ["Pd", "2e", 0, 0.5, 0.5], ["Pd", "2g", 0, 0, 0.3395], ["Pd", "4i", 0, 0.5, 0.1808], ["Ga", "2h", 0.5, 0.5, 0.3438], ["Bi", "1c", 0.5, 0.5, 0]], "relaxed_in": "r²SCAN", "starting_structure": "a calculated one from the Alexandria database"}, "ground_state": {"method": "r²SCAN", "program": "dft", "energy_above_hull_meV_per_atom": 32, "magnetic_order": "none"}, "notes_on_the_results": {"notes": ["The plasma frequency is 3.09 eV in the ab plane and 2.97 along c, with a root mean square of 3.05. On their own k-mesh, these sums have 0.72 states per eV and atom at the Fermi level.", "The resistivity times λ is 17.5 × 10⁻¹⁶ Ω m² in the ab plane and 16.3 along c, with a harmonic mean of 17.1."]}, "run_times": {"this_property": ["r²SCAN single point with band energies (12 atoms, 256 k-points, bands at 50 k-points): 21 s on 4 vCPUs (AMD EPYC).", "r²SCAN single point with band energies, 6 runs (12 atoms, 256 k-points): from 11 s (bands at 126 k-points) to 31 s (bands at 702 k-points) on 16 vCPUs (AMD EPYC), summing to 2.2 min.", "BoltzTraP2, band interpolation and Boltzmann transport, 4 runs (12 atoms, 10 bands): from 3 s (50 irreducible k-points) to 8 s (702 irreducible k-points) on 4 vCPUs (AMD EPYC), summing to 18 s.", "Together these used 38 vCPU-minutes."]}}